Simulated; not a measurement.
{"formula": "Ca2Au4Al3Ge", "space_group": "P-4m2", "property": "electric field gradients and quadrupole couplings", "method": {"name": "r²SCAN", "program": "dft", "known_error": "In our tests on 74 crystals, 83 quadrupole couplings of various elements lay typically 10% from the measured ones, and within 25% four times in five, though small ones can be far off."}, "notes": ["Spin–orbit coupling is left out, which can move the gradients at and beside Au. In our tests it moved some heavy elements' by next to nothing, and Bi's in Bi₂Se₃ by over half."], "caution": "Some of these results are doubtful; see the notes after them.", "values": {"sites": null}, "structure": {"cell": {"a": 4.358, "c": 10.621}, "sites": [["Ca", "2g", 0, 0.5, 0.2499], ["Au", "1a", 0, 0, 0], ["Au", "1b", 0.5, 0.5, 0], ["Au", "2g", 0, 0.5, 0.6379], ["Al", "1c", 0.5, 0.5, 0.5], ["Al", "2g", 0, 0.5, 0.8731], ["Ge", "1d", 0, 0, 0.5]], "relaxed_in": "r²SCAN", "starting_structure": "a calculated one from the Alexandria database"}, "ground_state": {"method": "r²SCAN", "program": "dft", "energy_above_hull_meV_per_atom": 61, "magnetic_order": "none"}, "notes_on_the_results": {"notes": ["The gradients are for atoms at rest. Vzz is the tensor's principal value of largest size, in 10²¹ V/m², and η its asymmetry. C_Q is the size of eQVzz/h, for ¹⁹⁷Au, which has spin 3/2 and Q = +547 mb (Stone, IAEA, INDC(NDS)-0833, 2021). A site's number counts its element's sites in the structure's order. None is given as a value, since a gradient at Au didn't settle.", "The gradient at Au1 didn't settle, since its Vzz of about +1.18 changes by 0.57 on a coarser mesh of k-points.", "At Au2, Vzz = +3.24 along c and η = 0, so ¹⁹⁷Au has C_Q = 42.8 MHz and its NQR line at 21.4 MHz. A coarser mesh of k-points changes it by 14%.", "At Au3, Vzz = ±3.79 and η = 0.98, so ¹⁹⁷Au has C_Q = 50.2 MHz and its NQR line at 28.8 MHz. A coarser mesh of k-points changes it by 14%.", "By Löwdin's projections, Au2's d orbitals hold 9.61 electrons, and dxy + dx²−y² − (dxz + dyz)/2 − dz² is 0.00, with z along the axis of Vzz; Au3's d orbitals hold 9.56 electrons, and dxy + dx²−y² − (dxz + dyz)/2 − dz² is +0.01, with z along the axis of Vzz. These counts move charge from anions to cations, so they compare only between sites with like neighbours, and to about 0.03 electron. A positive imbalance makes Vzz more positive, but uneven p orbitals, which aren't counted, often outweigh it.", "Vzz at other sites: Ca +1.16, Al1 −2.05, Al2 −0.58, Ge −3.76.", "At another element's site that isn't called unsure, a coarser mesh of k-points may change the gradient by up to a quarter, or by 0.04 × 10²¹ V/m² where it is small."]}, "run_times": {"this_property": ["r²SCAN single point with electric field gradients, 2 runs (10 atoms, 800 eV cutoff): 48 s (968 k-points) and 74 s (1,960 k-points) on 16 vCPUs (AMD EPYC).", "r²SCAN single point (10 atoms, 432 k-points): 30 s on 4 vCPUs (AMD EPYC).", "Together these used 35 vCPU-minutes."]}}